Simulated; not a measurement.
{"formula": "PaBr4F", "space_group": "I4/m", "property": "band gap", "method": {"name": "HSE06, without phonons or spin–orbit coupling, but for the values that name the coupling", "program": "dft", "known_error": "In our three tests on gaps that end in an empty f level, HSE06 without spin–orbit coupling lay 0 to 1.1 eV above the measured optical gap."}, "notes": ["HSE06's band edges were sought on its k-mesh, at points where the ground state's bands lie at or near their edges, and where its own levels pointed to a narrower gap. So a place that symmetry doesn't fix is usually taken from those bands, and is only rough.", "The change that spin–orbit coupling makes to the gap is from HSE06 made self-consistent with it.", "Coordinates of k are in the reciprocal axes of the conventional cell.", "The remaining notes are on the crystal's structure and ground state.", "Few compounds of Pa have been made, so a missing competing phase is likelier than usual."], "structure": {"cell": {"a": 9.303, "c": 4.502}, "sites": [["Pa", "2a", 0, 0, 0], ["Br", "8h", 0.0756, 0.2753, 0], ["F", "2b", 0, 0, 0.5]], "relaxed_in": "r²SCAN+rVV10", "starting_structure": "a calculated one from the Alexandria database"}, "values": {"band_gap_eV": 3.19, "gap_type": "indirect", "valence_top_at": "near k = (0.05, 0.64, 0)", "conduction_bottom_at": "zone-boundary point k = (0.5, 0, 0.5)", "least_direct_gap_eV": 3.26, "least_direct_gap_at": "near k = (0.05, 0.64, 0)", "band_gap_with_spin_orbit_eV": 2.97, "least_direct_gap_with_spin_orbit_eV": 3.09}, "ground_state": {"method": "r²SCAN+rVV10", "program": "dft", "energy_above_hull_meV_per_atom": 15, "band_gap_eV": 2.0, "band_gap_with_spin_orbit_eV": 1.81, "magnetic_order": "none"}, "run_times": {"this_property": ["HSE06 single point with band energies, 2 runs (6 atoms): 17 s (24 k-points, bands at 2 k-points) and 36 s (45 k-points, bands at 5 k-points) on 16 vCPUs (Intel Xeon).", "HSE06+SOC single point with band energies (6 atoms, 24 k-points, bands at 2 k-points): 97 s on 16 vCPUs (AMD EPYC).", "Together these used 40 vCPU-minutes."]}}